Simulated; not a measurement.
{"formula": "HfZr5Pd6", "space_group": "C2/m", "property": "magnetic ground state among collinear orders", "method": {"name": "r²SCAN", "program": "dft", "known_error": "On metals with no moment on V to Ni or in an f shell in our tests, it told rightly whether a magnet has a net moment or is an antiferromagnet in 4 of 7, gave moments to 7 of 18 that have no magnetic order, and made weak magnets' moments several times too large. Its competing phases and elements may have used any of our builds. Put on one zero, their energies agreed within 0.13 meV per atom in nine of ten, but about one magnetic run in fifty ended in another state."}, "notes": ["The moments are spins alone, and a site's is that within a sphere whose radius is about 0.4 of its atom's shortest bond.", "A label such as Zr1 counts that element's sites, in the structure's order.", "The values with spin–orbit coupling rest on a further run, with no atom moved and the spins started along c. All the others leave it out.", "The polarisation is averaged over about 0.1 eV.", "r²SCAN can give a metal moments that are too large, or that the real one lacks, and can choose the wrong order."], "caution": "Some of these results are doubtful; see the notes after them.", "values": {"magnetic_order": "ferrimagnetic", "kind_of_order_is_decided_in_this_method": false, "net_moment_μB_per_formula_unit": 0.46, "magnetisation_T": 0.024, "site_moments_μB": {"Zr1": 0.22, "Zr2": [0.06, -0.06], "Zr3": [0.37, -0.26]}, "spin_polarisation_at_fermi_level_percent": 11, "with_spin_orbit": {"sizes_of_spin_moments_μB": {"Zr": {"from": 0.06, "to": 0.37}}, "net_spin_moment_μB_per_formula_unit": 0.49}, "without_it_on_the_same_k_points": {"sizes_of_spin_moments_μB": {"Zr": {"from": 0.06, "to": 0.38}}, "net_spin_moment_μB_per_formula_unit": 0.5}, "list_of_orders": [{"order": "spins opposed in none of the Zr1–Zr3 pairs at 3.06 Å, none of the Zr3–Zr3 pairs at 3.90 Å, none of the Zr1–Zr1 pairs at 4.71 Å and all of the Zr3–Zr3 pairs at 5.06 Å (0.4 μB on Zr)", "energy_meV_per_magnetic_atom": -7.7}, {"order": "spins opposed in none of the Zr1–Zr3 pairs at 3.06 Å, none of the Zr3–Zr3 pairs at 3.90 Å, none of the Zr1–Zr1 pairs at 4.71 Å and half of the Zr3–Zr3 pairs at 5.06 Å (0.4 μB on Zr)", "energy_meV_per_magnetic_atom": -3.1}, {"order": "parallel spins", "energy_meV_per_magnetic_atom": 0}]}, "structure": {"cell": {"a": 14.017, "b": 7.107, "c": 4.673, "beta": 107.48}, "sites": [["Hf", "2a", 0, 0, 0], ["Zr", "2b", 0, 0.5, 0], ["Zr", "4i", 0.1879, 0, 0.6553], ["Zr", "4i", 0.3542, 0, 0.3433], ["Pd", "4h", 0, 0.2057, 0.5], ["Pd", "8j", 0.1651, 0.217, 0.1274]], "relaxed_in": "r²SCAN", "starting_structure": "a calculated one from the Alexandria database"}, "ground_state": {"method": "r²SCAN", "program": "dft", "energy_above_hull_meV_per_atom": 52}, "notes_on_the_results": {"notes": ["By their coarse meshes of k-points, the list's energies can be several meV off.", "The magnetic order is undecided, since the lowest states are too close to rank with confidence. One of them has opposed spins and no net moment, and the values are for another. Spins are opposed in half of the Zr1–Zr3 pairs at 2.95 Å and in half at 3.13 Å.", "This is the lowest state found from 15 collinear starts. The list's distances and energies, per magnetic atom, are from rougher runs with fewer k-points, on the structure relaxed from parallel spins. The order that ends lowest has half of Zr1–Zr3 at 3.06 Å, all of Zr3–Zr3 at 3.90 Å, none of Zr1–Zr1 at 4.71 Å and all of Zr3–Zr3 at 5.06 Å opposed. With the two compared states relaxed and with the full k-points, this state lies 10.6 meV per magnetic atom below parallel spins. The order that is lowest in the list ends 2.5 meV per magnetic atom above this one. The list leaves out further states, from +1.3 up. The atoms that count as magnetic here are 3/5 of the Zr.", "In its magnetic order, a distortion shifts atoms by up to 0.05 Å, which is averaged out in the structure that is given."]}}